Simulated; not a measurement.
{"formula": "Ba3Pd2ScO9", "space_group": "P-3m1", "property": "orbital make-up of the electronic states", "method": {"name": "r²SCAN, with Löwdin's projections of the states", "program": "our DFT code", "known_error": "In our tests on 61 crystals, our DFT code and VASP agreed within 0.05 eV on a centre and 1 point on a share nine times in ten, but another choice of orbitals often changes a share by 10 to 60% of itself, and typically moves a centre by 0.1 eV, or by 0.3 for an early metal's d and 0.7 for a metal's p."}, "notes": ["Our DFT code projects the states on free atoms' orbitals, made orthogonal by Löwdin's method, and our own script averages over energy, so counts and shares are approximate.", "A shell's centre is the mean energy of the middle 80% of its filled states, over all its element's atoms, and its marks are the means around their 10% and 90% points. Its count includes its share of the bonds, so a formally empty shell has one too.", "What a shell has below the lowest energy that is counted, as in the 2s bands of N, O and F, is left out, so its count can be short.", "Energies are from the Fermi level, and states are counted down to −12 eV, or −17 for Ba 5p. A shell may have gaps between its marks, so its centre is a mean and needn't be a level. Weight in a distant band can pull a mark far out, and the centre too.", "Densities of states are of both spins, and are converged to about 5%, except beside narrow peaks and in dips. Those at the Fermi level are averaged over about 0.1 eV, so beside a steep edge they take in its tail.", "The rest of the states lies in shells that aren't named, such as most elements' outer s, or in no orbital, as between the atoms. Most metals' empty p shells aren't projected on, so their neighbours' counts and shares take in part of that weight.", "The empty d shell of Ba is projected on for the shares, and not for the counts.", "The d shells of Ba and Sc are wide enough to take in part of the neighbours' states, so their weight in the filled states and at the Fermi level can be too high.", "These states are calculated without spin–orbit coupling, which would split Ba 5p.", "The remaining notes are on the crystal's structure and ground state.", "Without a U, r²SCAN can turn an insulating oxide or halide with moments into a metal.", "r²SCAN can give a metal moments that are too large, or that the real one lacks, and can choose the wrong order."], "values": {"filled_shells": {"Ba 5p": {"electrons_per_atom": 5.9, "centre_eV": -10.3, "lower_mark_eV": -10.6, "upper_mark_eV": -8.8}, "Pd 4d": {"electrons_per_atom": 7.8, "centre_eV": -4.22, "lower_mark_eV": -6.1, "upper_mark_eV": -0.5}, "Sc 3d": {"electrons_per_atom": 1.3, "centre_eV": -2.88, "lower_mark_eV": -6.1, "upper_mark_eV": -1.3}, "O 2p": {"electrons_per_atom": 5.0, "centre_eV": -2.14, "lower_mark_eV": -5.2, "upper_mark_eV": -0.4}}, "states_at_the_fermi_level_per_eV_per_atom": 0.54, "mean_states_per_eV_per_atom_in_ranges_from_the_fermi_level": {"−1.5 to 0 eV": 1.11, "−0.3 to 0 eV": 0.9, "0 to 0.3 eV": 0.22, "0 to 1.5 eV": 0.18}, "shares_at_the_fermi_level_percent": {"O 2p": 66, "Pd 4d": 27, "Ba 5d": 3, "the rest": 4}, "states_at_the_fermi_level_per_eV_per_atom_of_its_element": {"Ba 5d": 0.08, "Pd 4d": 1.09, "Sc 3d": 0.037, "O 2p": 0.6}}, "structure": {"cell": {"a": 5.735, "c": 7.048}, "sites": [["Ba", "1a", 0, 0, 0], ["Ba", "2d", "1/3", "2/3", 0.3257], ["Pd", "2d", "1/3", "2/3", 0.8309], ["Sc", "1b", 0, 0, 0.5], ["O", "3e", 0.5, 0, 0], ["O", "6i", 0.1711, 0.8289, 0.6714]], "relaxed_in": "r²SCAN", "starting_structure": "a calculated one from the Alexandria database"}, "ground_state": {"method": "r²SCAN", "program": "our DFT code", "energy_above_hull_meV_per_atom": 59, "magnetic_order": "ferromagnetic", "kind_of_order_is_decided_in_this_method": false}, "notes_on_the_results": {"notes": ["Within 1.5 eV of the Fermi level the density of states, per eV and atom and averaged over about 0.1 eV, is highest (1.33) at −1.30 eV. It stays above half of that from −2.18 to −0.08 eV, which reaches beyond those 1.5 eV. Unaveraged, it is under 0.002, as in a gap or a very light band, from about +0.17 to +0.57 eV.", "The remaining notes are on the crystal's structure and ground state.", "The ground state's Fermi level lies about 0.1 eV below a gap of about 0.4 eV, with 1 hole between them for every 15 atoms."]}, "run_times": {"this_property": ["Our DFT code, r²SCAN single point with density of states, 2 runs (15 atoms, 245 k-points, 1,690-point k-mesh for the density of states, spin-polarised): 67 to 72 s each on 16 vCPUs (Intel Xeon).", "Of these, the runs added for the analysis of the shells (methods run: r²SCAN) used 19 vCPU-minutes.", "Of these, the runs added for the analysis of the Fermi level (methods run: r²SCAN) used 18 vCPU-minutes.", "A calculation may also rest on runs that weren't added for it."]}}